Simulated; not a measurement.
{"series": "Core levels after adsorption of compounds of Hf on Si(100)-(2×1), with one F on each dimer atom", "what_changes": "the ligands", "about": "These values are gathered from the members' own records, and the series may have further members that aren't given here. A pair of members is compared in the methods that have both. The methods disagree on it if two put it in opposite orders, each by more than any stated margin, and it's otherwise too close to tell if one is within that margin. Signs are counted likewise. A percentage is null where the mean size is within the margin. Agreement between methods doesn't show that they're right.", "quantities": [{"quantity": "Hf 4f7/2 binding energy from the clean face's vacuum level, in eV", "methods_and_checks": ["Plane-wave PAW DFT in VASP 6.6.1, as the difference of total energies with and without a core hole, corrected on a surface for the hole's periodic images. Each functional takes the same structure, which r²SCAN+rVV10 in our DFT code relaxed, mostly from a learned potential's proposal. Each element's binding energies are tied to one measured line, so the functionals' agreement on their size shows little, and it's their changes between members that test them. The runs have a frozen core, and on our test molecules r²SCAN's 2p shifts of Al, Si, P and S were on average 6 to 7% larger than all-electron PySCF's, by up to 0.6 eV, and some metals' were off by as large a share or more. A small shift whose initial- and final-state parts nearly cancel can be off by a larger one. A member with unlike atoms of an element gives the sort that its note names. Unless the quantity names an element, that atom can be of another element from one member to the next, as the one that binds comes first. Outside metals each face has its own zero, its vacuum level, so a change of binding energy between faces includes that of their potentials, and spectra wouldn't show it as it stands. Members can differ in their site and coverage, and their own records have the known errors."], "members": [{"member": "HfCl4", "note": "4f7/2 of Hf in HfCl4, bonded to 4 Cl, and to F of the surface; its own record has a doubt; its sort is unchecked against measurements. Its energy was slow to settle, probably as electrons drifted into a level that the hole pulls down, so every functional's value may include some or all of that transfer.", "HSE06": 23.38, "PBEsol": 22.91}, {"member": "HfCp(NMe2)3", "note": "4f7/2 of Hf in HfCp(NMe2)3, bonded to 3 N and 5 C, and to F of the surface; its sort is unchecked against measurements", "r²SCAN": 21.73, "HSE06": 21.68, "PBEsol": 21.38}]}, {"quantity": "shift of the named atom's line from the free molecule's, in eV", "methods_and_checks": ["Plane-wave PAW DFT in VASP 6.6.1, as the difference of total energies with and without a core hole, corrected on a surface for the hole's periodic images. Each functional takes the same structure, which r²SCAN+rVV10 in our DFT code relaxed, mostly from a learned potential's proposal. Each element's binding energies are tied to one measured line, so the functionals' agreement on their size shows little, and it's their changes between members that test them. The runs have a frozen core, and on our test molecules r²SCAN's 2p shifts of Al, Si, P and S were on average 6 to 7% larger than all-electron PySCF's, by up to 0.6 eV, and some metals' were off by as large a share or more. A small shift whose initial- and final-state parts nearly cancel can be off by a larger one. A member with unlike atoms of an element gives the sort that its note names. Unless the quantity names an element, that atom can be of another element from one member to the next, as the one that binds comes first. Outside metals each face has its own zero, its vacuum level, so a change of binding energy between faces includes that of their potentials, and spectra wouldn't show it as it stands. Members can differ in their site and coverage, and their own records have the known errors."], "members": [{"member": "HfCl4", "note": "4f7/2 of Hf in HfCl4, bonded to 4 Cl, and to F of the surface; counted from free HfCl4's Hf bonded to 4 Cl; its own record has a doubt; its sort is unchecked against measurements. Its energy was slow to settle, probably as electrons drifted into a level that the hole pulls down, so every functional's value may include some or all of that transfer.", "HSE06": -0.89, "PBEsol": -0.98}, {"member": "HfCp(NMe2)3", "note": "4f7/2 of Hf in HfCp(NMe2)3, bonded to 3 N and 5 C, and to F of the surface; counted from free HfCp(NMe2)3's Hf bonded to 3 N and 5 C; its sort is unchecked against measurements", "r²SCAN": 1.28, "HSE06": 1.3, "PBEsol": 1.21}]}]}